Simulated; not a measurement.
{"formula": "ZnMnTe2", "space_group": "R3m", "property": "lattice thermal conductivity", "of": {"temperature_K": 600}, "method": {"name": "the phonons' Boltzmann equation with three-phonon, four-phonon and isotope scattering but none by spins, and wave-like tunnelling between branches, on forces from r²SCAN+rVV10", "program": "The DFT code, phono3py 4.13 and FourPhonon 1.3, with our own scripts for the force constants", "known_error": "In our tests near 300 K, some in PBEsol, crystals that were too anharmonic for this method or had imaginary modes came out at 0.3 to 4 times the measured value."}, "notes": ["The crystal is taken as perfectly ordered, and any mixing of its elements on one kind of site, as in a solid solution, would usually lower the conductivity, and greatly if their masses differ widely.", "An element's sites are numbered in the order in which the structure lists them.", "Wavevectors q are in the reciprocal axes of the conventional cell.", "The values leave out spin–orbit coupling.", "The remaining notes are on the crystal's structure and ground state.", "A non-collinear magnetic order, of which none was calculated, may be lower.", "Without a U, the gap in r²SCAN+rVV10 of a compound with moments on an open d shell can be several times too narrow.", "With spin–orbit coupling a gap in r²SCAN+rVV10 is usually too narrow, so it needn't be nearer the real one than the gap without.", "r²SCAN+rVV10 can choose the wrong magnetic order, or give one to a crystal that really has none."], "caution": "Some of these results are doubtful; see the notes after them.", "structure": {"cell": {"a": 4.35, "c": 21.595}, "sites": [["Zn", "3a", 0, 0, 0], ["Mn", "3a", 0, 0, 0.499], ["Te", "3a", 0, 0, 0.3731], ["Te", "3a", 0, 0, 0.8777]], "relaxed_in": "r²SCAN+rVV10", "starting_structure": "a calculated one from the Alexandria database"}, "values": {"conductivity_W_per_m_K": null}, "ground_state": {"method": "r²SCAN+rVV10", "program": "dft", "energy_above_hull_meV_per_atom": 26, "magnetic_order": "antiferromagnetic"}, "notes_on_the_results": {"notes": ["The conductivity isn't settled, since in displacements as large as thermal motion's at 600 K the cubic forces are 31.8% of the harmonic ones, and we trust force constants of the lattice at rest only up to 30%. Its phonons' widths are on average 3.7% of their frequencies. The fitted force constants give no imaginary phonon.", "The solution itself came to 3.59 W/(m K), as a mean over directions. That and the figures below may be far off, and count as no values. In our tests, crystals that were too anharmonic mostly came out at 0.4 to 0.9 times their measured conductivities, but CuI at 4 times. The force constants were fitted to the forces in 108 randomly displaced supercells, with Born charges found by perturbation theory with PBEsol+U, on the crystal as relaxed in that, with a U of 3.9 eV on Mn.", "By direction, the solution came to 3.60 W/(m K) in the plane of a and b, and 3.57 along c.", "The forces are those of the antiferromagnetic state that was calculated, at 0 K. Its spins then have less symmetry than the crystal, so the fit averages the force constants over their domains, and misses the harmonic forces by 1.7%. Heat that the spins carry is left out, and so is their scattering of phonons. That scattering would lower the lattice's part, above all where the spins are disordered. In our test at 300 K, MnF₂, MnO and MnTe, and NiO and Fe₂O₃ with a U, came out at 0.7 to 1.4 times their measured conductivities, but Cr₂O₃ at 3.4 times.", "The heat capacity is 1.39 MJ/(m³ K). In displacements as large as classical thermal motion's, the cubic forces are 32% of the harmonic ones. The strongest bonds set that figure, which says little of a loosely held atom. Over all the modes, most of which carry little heat, the phonons' widths are on average 3.7% of their frequencies, and would be 1.1% without four-phonon scattering. Four-phonon collisions make 40% of the scattering of those that carry the heat.", "Half of the heat is carried by phonons below 28 cm⁻¹, and nine tenths below 68, in a spectrum that reaches 216 and whose widest gap runs from 134 to 161. Half is carried by free paths of over 80 nm, in modes that hold 0.89% of the heat capacity. Half is carried by phonons that are faster than 1.8 km/s, and half by those that live longer than 45 ps. These medians follow whichever modes still carry the heat, so more scattering can raise them.", "By frequency, in steps of 10 cm⁻¹ from zero, the shares of the heat are 8, 19, 28, 15, 8, 7, 6, 3, 2 and 2%, with 4% above 100. By branch, counted from the lowest at each wavevector, the first 6 carry 27, 30, 21, 8, 12 and 2%, and the other 6 together 0%.", "These are the 8 modes with the largest shares of the heat on this mesh of 3,249 wavevectors, each with its number of equivalent wavevectors, its frequency, speed and lifetime, and their joint share: branch 3 at q = (1/19, 0, 0), ×6, 17 cm⁻¹, 3.7 km/s, 93 ps, 4.0%; branch 1 at q = (1/19, 0, 0), ×6, 8 cm⁻¹, 1.8 km/s, 310 ps, 3.2%; branch 3 at q = (1/19, 0, 1/3), ×6, 25 cm⁻¹, 3.5 km/s, 85 ps, 3.2%; branch 2 at q = (1/19, 0, 0), ×6, 9 cm⁻¹, 1.9 km/s, 250 ps, 2.7%; branch 3 at q = (0, 0, 1/3), ×2, 21 cm⁻¹, 4.0 km/s, 120 ps, 2.6%; branch 3 at q = (0, 1/19, 1/3), ×6, 26 cm⁻¹, 3.6 km/s, 48 ps, 1.9%; branch 3 at q = (1/19, 1/19, 1/3), ×12, 34 cm⁻¹, 3.4 km/s, 30 ps, 1.7%; branch 2 at q = (1/19, 0, 1/3), ×6, 13 cm⁻¹, 1.9 km/s, 160 ps, 1.6%. The modes nearest Γ also stand for the longer waves that the mesh misses, so their shares, and those of the lowest frequencies, depend on the mesh. The four-phonon rates are sampled at random, so the lifetime and share of a mode that is scattered mostly that way can be far off.", "It would be 88% higher without four-phonon scattering, 1% higher with one isotope of each element, and the same by relaxation times. The rise without four-phonon scattering is more than those collisions' share suggests, partly since it rests on modes with little other scattering, which are sampled coarsely. Tunnelling between modes gives 2% of it, or 0.08 W/(m K), which is left out of the shares of the heat above. Our own correction for the longest sound waves, which phono3py's mesh samples poorly, gives 11% of the conductivity. In grains of 100 nm, whose walls scatter every phonon, it is 2.06 W/(m K), or 57% as much. That includes 0.08 W/(m K) of tunnelling, which was calculated again with the walls' scattering added to the modes' widths. Of the heat in those grains, tunnelling aside, half is carried below 40 cm⁻¹ and nine tenths below 85, and the lowest three branches carry 64%. With tunnelling, the conductivity within such a grain is 2.13 W/(m K) along a, 2.13 along b and 1.90 along c.", "By the fitted force constants, the lowest optical mode at Γ is 38 cm⁻¹, moving the atoms mostly perpendicular to c, with 65% of its kinetic energy on Te (35% on Te2 and 30% on Te1), 19% on Zn and 16% on Mn; and the lowest mode of the waves that double the cell, at q = (0, 0, 3/2), is 27 cm⁻¹, moving the atoms mostly perpendicular to c, with 66% of its kinetic energy on Te (39% on Te1 and 27% on Te2), 23% on Zn and 11% on Mn. Under 40 cm⁻¹ the fit can be off by tens of cm⁻¹, and can hide a weak instability. A mode can be low because its atoms are heavy, so these shares needn't show which atom is held most loosely.", "A separate calculation of its harmonic spectrum, by frozen waves, found no imaginary mode at its own wavevectors.", "The remaining notes are on the crystal's structure and ground state.", "In its magnetic order, a distortion strains the crystal by up to 0.4%, which is averaged out in the structure that is given."]}, "run_times": {"this_property": ["Drawing of randomly displaced supercells: 1 s on 4 vCPUs (AMD EPYC).", "r²SCAN+rVV10 single point, 112 runs (spin-polarised): from 12 s (24 atoms, 8 k-points) to 55 s (40 atoms, 12 k-points) on 16 vCPUs, summing to 58 min.", "PBEsol+U single point, 2 runs (8 atoms, spin-polarised): 12 s (48 k-points) and 21 s (160 k-points) on 4 vCPUs (AMD EPYC).", "PBEsol+U relaxation (8 atoms, 48 k-points, spin-polarised, 4 steps): 18 s on 4 vCPUs (AMD EPYC).", "PBEsol+U single point with band energies (8 atoms, 160 k-points, bands at 88 k-points, spin-polarised): 21 s on 16 vCPUs (Intel Xeon).", "PBEsol+U single point with band energies (8 atoms, 160 k-points, bands at 5 k-points, spin-polarised): 25 s on 4 vCPUs (AMD EPYC).", "PBEsol+U DFPT permittivity and Born charges with their ground state (8 atoms, 96 k-points, 432-point k-mesh for the density and further k-points of its own for the field's response, spin-polarised): 98 s on 32 vCPUs (Intel Xeon).", "phono3py and FourPhonon, phonon Boltzmann transport with three-phonon scattering and randomly sampled four-phonon processes, after a fit of force constants to given forces (4 atoms, 3,249 three-phonon q-points): 2.4 min on 16 vCPUs (AMD EPYC).", "Together these used 17 vCPU-hours."]}}